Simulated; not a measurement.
{"formula": "Ba2Zn2(PO4)2(TeO3)", "space_group": "P2_1/c", "property": "large polarons", "method": {"name": "r²SCAN, by Fröhlich's model and Feynman's solution of it, from the band masses, the Born charges and the vibrations at Γ", "program": "dft", "known_error": "In our tests on six simple semiconductors and halides, the electrons' coupling lay within 20% of the value that follows from measurements in five (listed by Devreese, arXiv:cond-mat/0004497) and was half of it in CuCl (whose measured phonon we took from memory), and holes, edges of d or f bands and compounds of Pb, Bi or Po weren't tested."}, "notes": ["Spin–orbit coupling is left out. Where an edge is made of the levels of Te, other than s levels, it can change that carrier's mass severalfold, and the other values change with the mass.", "Masses are in electron masses, at the polar phonons' energy from each band edge, and α is the Fröhlich coupling. The model leaves out short-range forces, which can trap a carrier whatever its α.", "Here k is in the reciprocal vectors of the cell that is given.", "The remaining notes are on the crystal's structure and ground state.", "The gap in r²SCAN is typically 20 to 30% too narrow, by our tests."], "structure": {"cell": {"a": 7.031, "b": 16.15, "c": 9.805, "beta": 106.03}, "sites": [["Ba", "4e", 0.2231, 0.2398, 0.3865], ["Ba", "4e", 0.241, 0.5943, 0.9637], ["Zn", "4e", 0.0689, 0.5438, 0.3002], ["Zn", "4e", 0.3173, 0.6441, 0.5809], ["P", "4e", 0.274, 0.1013, 0.6641], ["P", "4e", 0.2956, 0.7139, 0.2733], ["Te", "4e", 0.3329, 0.0556, 0.1125], ["O", "4e", 0.1195, 0.6529, 0.2248], ["O", "4e", 0.1272, 0.1738, 0.626], ["O", "4e", 0.1436, 0.1321, 0.0326], ["O", "4e", 0.1516, 0.0197, 0.6557], ["O", "4e", 0.2125, 0.6995, 0.7175], ["O", "4e", 0.2123, 0.0189, 0.2514], ["O", "4e", 0.2396, 0.5379, 0.4895], ["O", "4e", 0.3674, 0.7193, 0.4368], ["O", "4e", 0.3951, 0.0944, 0.5572], ["O", "4e", 0.4051, 0.1124, 0.8186], ["O", "4e", 0.4609, 0.6872, 0.2094]], "relaxed_in": "r²SCAN", "starting_structure": "a measured one from the Crystallography Open Database"}, "values": {"electron_frohlich_coupling": 11.6, "electron_polaron_binding_meV": null, "electron_polaron_mass_m_e": null, "hole_frohlich_coupling": null, "hole_polaron_binding_meV": null, "hole_polaron_mass_m_e": null, "mean_longitudinal_polar_phonon_meV": 42}, "ground_state": {"method": "r²SCAN", "program": "dft", "energy_above_hull_meV_per_atom": 0, "magnetic_order": "none"}, "notes_on_the_results": {"notes": ["ε∞ is 3.06 and ε₀ is 9.51, and 1/ε∞ − 1/ε₀, as a mean over directions, is 0.221. The longitudinal polar modes that screen most lie between 19 and 133 meV. One mean stands for them only roughly.", "Electrons, at a point near k = (0.15, 0, −0.36): the conductivity mass is 10, and α uses ⟨√m⟩² = 7.4. Summed over the polar modes, α is 11.57, and with a mean phonon of 42 meV the length √(ħ/2mω) is 3.5 Å. The polaron is bound by 722 meV, and its mass is 2600. The polaron's binding and mass count as no value, since so strongly coupled a carrier may well trap itself and hop, which a large polaron's model doesn't describe.", "Holes, at the zone-boundary point k = (0.5, 0, −0.5): by our interpolation, one of their bands is flat, or curves the other way, in some direction, so no mass is given, and the model isn't applied.", "Each band within 0.12 eV of an edge is calculated out to 0.4 Å⁻¹ from it, and interpolated smoothly between the calculated directions. The conductivity mass is from the carriers' mean squared speed in those bands, by Boltzmann's weights. Their kT is set to two fifths of the phonons' energy, so that a parabolic band's current would be carried at that energy.", "For the coupling and the range of masses, a band is taken as a parabola in each direction, which understates α and the polaron's mass where it flattens further out. Where it doesn't reach the phonons' energy, the parabola is fitted where it comes nearest to that, and is rough. In the coupling, a split-off band counts by its Boltzmann factor at 300 K, or is left out if it's over 0.04 eV away and flat in some direction. A polaron's mass is the conductivity mass times the factor that Feynman's whole solution gives for the ellipsoid that best fits its band."]}, "run_times": {"this_property": ["r²SCAN DFPT Γ-point phonons, permittivity and Born charges with their ground state (72 atoms, 12 k-points, further k-points of its own for the field's response): 16 min on 16 vCPUs (Intel Xeon).", "r²SCAN single point with band energies, 3 runs (72 atoms, 12 k-points): from 21 s (bands at 1 k-point) to 6.1 min (bands at 197 k-points) on 16 vCPUs, summing to 7.6 min.", "r²SCAN single point with band energies (72 atoms, 12 k-points, bands at 169 k-points): 5.8 min on 16 vCPUs (Intel Xeon).", "Together these used 7.9 vCPU-hours."]}}